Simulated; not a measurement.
{"formula": "Li4TaN3", "space_group": "Ibca", "property": "Bader charges", "method": {"name": "r²SCAN, with Bader's analysis of the density", "program": "our DFT code", "known_error": "In our tests on over 100 crystals, our DFT code's and VASP's mean charges of an element differed by 0.01 e in the median, and by about 0.3 e at most, in perchlorates, where our DFT code's match a calculation with all the electrons."}, "notes": ["Sites are numbered by element in the order of the structure's list, and are given only where an element's atoms differ by 0.05 e or more.", "A Bader charge is not an oxidation state: in a salt it's usually smaller, and in an alloy it also counts how the atoms share the space.", "Our own script averages the atoms' charges, and gives any maximum of the density on a bond between two like atoms of a non-metal or metalloid to those atoms.", "The values leave out spin–orbit coupling.", "The remaining notes are on the crystal's structure and ground state.", "The gap in r²SCAN is typically 20 to 30% too narrow, by our tests."], "values": {"mean_charges_e": {"Li": 0.87, "Ta": 2.34, "N": -1.93}, "charges_of_unlike_sites_e": {"N1": -1.89, "N2": -1.96}, "mean_basin_volumes_Å3": {"Li": 3.1, "Ta": 12.5, "N": 19.5}}, "structure": {"cell": {"a": 4.886, "b": 9.678, "c": 14.094}, "sites": [["Li", "8c", 0.093, 0, 0.25], ["Li", "8e", 0, 0.25, 0.2257], ["Li", "16f", 0.0239, 0.0354, 0.0854], ["Ta", "8e", 0, 0.25, 0.419], ["N", "8d", 0.25, 0.3659, 0], ["N", "16f", 0.1819, 0.1246, 0.8364]], "relaxed_in": "r²SCAN", "starting_structure": "a measured one from the Crystallography Open Database"}, "ground_state": {"method": "r²SCAN", "program": "our DFT code", "energy_above_hull_meV_per_atom": 0, "magnetic_order": "none"}, "run_times": {"this_property": ["Our DFT code, r²SCAN single point with Bader charges (32 atoms, 135 k-points): 12 s on 16 vCPUs (AMD EPYC)."]}}